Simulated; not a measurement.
{"formula": "Cs2SnP2Se6", "space_group": "P2_1/c", "property": "relaxed structure and ground state", "method": {"name": "vdW-DF-cx", "program": "VASP 6.6.1", "in_general": "The crystal is relaxed with density functional theory in VASP, a plane-wave PAW code, using vdW-DF-cx, a nonlocal van der Waals functional, with spin. DFT starts from a learned potential's guess (PET-MAD or PET-OMat) where that lies near the starting structure, and from the starting structure too where the guess goes far. A few collinear magnetic orders are tried wherever a moment survives, and the relaxation keeps the starting symmetry unless such an order lowers it. All this is at 0 K, for perfectly ordered crystals, without zero-point energy, spin–orbit coupling or a Hubbard U. VASP gives the energies, forces and stresses, and our own optimiser moves the atoms and the cell, with the stress corrected for the finite cutoff."}, "values": {"volume_Å3_per_atom": 32.19, "density_g_per_cm3": 4.32, "formation_energy_eV_per_atom": -0.605, "band_gap_eV": 1.62, "least_direct_gap_eV": 1.65, "magnetic_order": "none"}, "structure": {"cell": {"a": 10.118, "b": 13.026, "c": 10.777, "beta": 94.26}, "sites": [["Cs", "4e", 0.1189, 0.1671, 0.1016], ["Cs", "4e", 0.349, 0.6565, 0.8482], ["Sn", "4e", 0.273, 0.0156, 0.7334], ["P", "4e", 0.0266, 0.0397, 0.4114], ["P", "4e", 0.4723, 0.5802, 0.4684], ["Se", "4e", 0.0084, 0.5801, 0.7642], ["Se", "4e", 0.129, 0.6588, 0.1204], ["Se", "4e", 0.2244, 0.105, 0.4431], ["Se", "4e", 0.2521, 0.5788, 0.4692], ["Se", "4e", 0.4309, 0.1903, 0.9028], ["Se", "4e", 0.4646, 0.0951, 0.2218]], "relaxed_in": "vdW-DF-cx", "starting_structure": "a measured one from the Crystallography Open Database", "before_relaxation": {"space_group": "P2_1/c", "cell": {"a": 10.23, "b": 12.99, "c": 10.95, "beta": 94.53}, "sites": [["Cs", "4e", 0.114, 0.1658, 0.0978], ["Cs", "4e", 0.3426, 0.6563, 0.8407], ["Sn", "4e", 0.2774, 0.0184, 0.7303], ["P", "4e", 0.022, 0.0396, 0.4123], ["P", "4e", 0.4707, 0.5792, 0.4663], ["Se", "4e", 0.0004, 0.5792, 0.7695], ["Se", "4e", 0.1366, 0.6526, 0.1178], ["Se", "4e", 0.2126, 0.1068, 0.4346], ["Se", "4e", 0.2551, 0.5718, 0.4591], ["Se", "4e", 0.4426, 0.1911, 0.9076], ["Se", "4e", 0.4643, 0.094, 0.217]]}}, "measured": ["Measured at 293 K: a = 10.230 Å, b = 12.990 Å, c = 10.950 Å and β = 94.53° (Haynes et al., Journal of the American Chemical Society, 2017; COD 4131436). The relaxed volume is 2.4% smaller. In the measured cell, the relaxed fractional coordinates put every atom within 0.15 Å of its measured place."], "notes_on_the_results": {"notes": ["Relaxed Cs₂SnP₂Se₆: space group P2_1/c, 44 atoms in the primitive cell, 32.19 Å³ per atom, 4.32 g/cm³", "Neighbours: Cs1 has 11 Se at 3.63 to 4.21 Å and 1 P at 3.90 Å [2 more P at 4.40 to 4.41 Å]. Cs2 has 10 Se at 3.64 to 4.25 Å and 2 P at 3.84 and 4.24 Å [1 more P at 4.48 Å]. Sn has 6 Se at 2.85 to 3.34 Å [SnSe₆ octahedron, uneven bonds, angles 77 to 112°]. P1 and P2 have 3 Se at 2.18 to 2.23 Å, 1 P at 2.25 to 2.27 Å and 1 Cs at 3.84 to 3.90 Å. Se1, Se2 and Se4 have 1 P at 2.22 to 2.23 Å, 1 Sn at 2.85 to 2.97 Å (P–Se–Sn 80 to 82°) and 4 Cs at 3.64 to 4.25 Å. Se3, Se5 and Se6 have 1 P at 2.18 to 2.20 Å, 1 Sn at 3.03 to 3.34 Å and 3 Cs at 3.63 to 3.96 Å. The shortest Sn–P distance is 3.36 Å.", "Formation energy: −0.605 eV per atom, from bcc Cs (space group Im-3m), white Sn (space group I4_1/amd; vdW-DF-cx puts this form 56 meV per atom lower than grey Sn), black P (space group Cmce; measured enthalpies usually start from red P or else from white P, which lies higher) and trigonal Se (space group P3_121).", "Magnetism: no moments survive from a start with parallel spins.", "Band gap (vdW-DF-cx): 1.62 eV, indirect, from a point near k = (0.32, 0, −0.29) to Γ. At their nearest, the two edges' k-points lie 0.25 Å⁻¹ apart. The least direct gap is 1.65 eV, at Γ. Here k is in the reciprocal axes of the conventional cell."]}, "run_times": {"this_calculation": ["The learned potential PET-MAD, first guess at the structure, which DFT may not use (44 atoms): 12 s on 4 vCPUs (AMD EPYC).", "VASP, vdW-DF-cx single point, 2 runs (44 atoms): 6.0 min (4 k-points, spin-polarised, light settings) and 8.0 min (16 k-points) on 32 vCPUs (Intel Xeon).", "The learned potential PET-OMat, finite-difference Hessian to precondition DFT's relaxation (44 atoms): 16 s on 4 vCPUs (AMD EPYC).", "VASP, vdW-DF-cx relaxation (44 atoms, 4 k-points, 5 steps): 18 min on 32 vCPUs (Intel Xeon).", "VASP, vdW-DF-cx single point with band energies (44 atoms, 8 k-points, bands at 59 k-points): 36 min on 32 vCPUs (Intel Xeon).", "Together these used 36 vCPU-hours."]}}